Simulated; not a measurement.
{"formula": "Rb3Hg2NiF9", "space_group": "P-3m1", "property": "effective masses", "method": {"name": "r²SCAN+U without spin–orbit coupling or phonons, as the bare bands' conductivity masses, averaged over each edge's carriers at 300 K", "program": "The DFT code and BoltzTraP2 26.3.1", "known_error": "We have no test on magnets, whose masses depend strongly on the functional and the U."}, "notes": ["A carrier's mass is the harmonic mean over directions.", "The distance to the next band is the least at one k-point, among the states within 0.1 eV of the edge.", "The masses are averaged over magnetic domains.", "Spin–orbit coupling on its heavy atoms can change the masses markedly.", "The moments are held in their order, which a real crystal may have lost at 300 K. Another order, even of nearly the same energy, can halve or double a heavy mass.", "These masses can depend strongly on the U, and with the same U two codes differed by a quarter in one of our tests. Real carriers in such a crystal may hop as small polarons, which are left out.", "The remaining notes are on the crystal's structure and ground state.", "In our tests on five chlorides and bromides, the gap in r²SCAN with a U was up to 1.5 eV too narrow. We have tested no fluoride, whose gap may be several eV too narrow.", "r²SCAN+U can choose the wrong magnetic order, or give one to a crystal that really has none."], "values": {"electron_mass_mₑ": 0.46, "electron_masses_by_direction_mₑ": {"in the ab plane": 0.44, "along c": 0.51}, "electron_density_of_states_mass_mₑ": 0.46, "effective_density_of_conduction_states_at_300_K_per_cm3": 7.8e+18, "distance_to_the_next_conduction_band_of_its_spin_eV": 1.4, "hole_mass_mₑ": 0.95, "hole_density_of_states_mass_mₑ": 2.1, "effective_density_of_valence_states_at_300_K_per_cm3": 7.7e+19, "distance_to_the_next_valence_band_of_its_spin_eV": 0.21}, "structure": {"cell": {"a": 6.171, "c": 7.591}, "sites": [["Rb", "1a", 0, 0, 0], ["Rb", "2d", "1/3", "2/3", 0.3314], ["Hg", "2d", "1/3", "2/3", 0.8145], ["Ni", "1b", 0, 0, 0.5], ["F", "3e", 0.5, 0, 0], ["F", "6i", 0.154, 0.846, 0.6515]], "relaxed_in": "r²SCAN+U (U = 2.4 eV on Ni)", "starting_structure": "a calculated one from the Alexandria database"}, "ground_state": {"method": "r²SCAN+U", "program": "dft", "energy_above_hull_meV_per_atom": 5, "magnetic_order": "antiferromagnetic"}, "notes_on_the_results": {"notes": ["The magnetic cell is twice as large as the crystal's primitive cell. That folds the bands, so the next band can be the same one, brought from another wavevector."]}, "run_times": {"this_property": ["r²SCAN+U single point with band energies, 6 runs (30 atoms, 72 k-points, spin-polarised): from 10 s (bands at 1 k-point) to 2.0 min (bands at 250 k-points) on 16 vCPUs, summing to 7.6 min.", "BoltzTraP2, band interpolation and Boltzmann transport (30 atoms, 6 bands, 505 irreducible k-points): 3 s on 4 vCPUs (AMD EPYC).", "Together these used 2.0 vCPU-hours."]}}